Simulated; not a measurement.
{"formula": "SrAs2O6", "space_group": "P-31m", "property": "point defect", "of": {"defect": "Sr vacancy"}, "method": {"name": "HSE06 supercell at one k-point, with the atoms held where r²SCAN left them after a search in PBEsol, and corrected for its size", "program": "VASP 6.6.1, with our DFT code for the band gap and the permittivities, and pydefect 0.10.1 for the correction"}, "notes": ["Charges from +4 to −2 were calculated, in a supercell of 72 atoms whose images lie 9.7 Å apart. There, at one mean-value k-point, away from Γ, VASP relaxed 45 defect structures with PBEsol, and then, with r²SCAN, the best at each charge that the defect held. A relaxation stops, often at its first step in the second functional, once it is predicted to gain under 4 meV more in the first or 8 meV in the second, and that gain is counted. One that runs out of steps may have up to 50 meV left. The size correction (after Kumagai and Oba) uses a static permittivity of 6.9 to 11.0 by axis.", "The remaining notes are on the crystal's structure and ground state.", "The gap in r²SCAN is typically 20 to 30% too narrow, by our tests."], "caution": "Some of these results are doubtful; see the notes after them.", "values": {"stable_charges": null, "transition_levels": null}, "structure": {"cell": {"a": 4.871, "c": 5.461}, "sites": [["Sr", "1a", 0, 0, 0], ["As", "2d", "1/3", "2/3", 0.5], ["O", "6k", 0.3829, 0, 0.31]], "relaxed_in": "r²SCAN", "starting_structure": "a calculated one from the Materials Project"}, "ground_state": {"method": "r²SCAN", "program": "our DFT code", "energy_above_hull_meV_per_atom": 0, "magnetic_order": "none"}, "notes_on_the_results": {"notes": ["VASP then ran HSE06 on eight of the defect's structures and on the perfect cell, with the atoms held. Those are the states that were stable in r²SCAN or might become so, and the hybrid hasn't tested any other charge. The valence-band top is the perfect cell's highest level, moved by r²SCAN's step from its k-point to the true top, and the gap of 5.6 eV is HSE06's by our DFT code.", "Its levels in HSE06 aren't settled, since not every run finished soundly.", "Counting from the valence-band top, the study from r²SCAN's energies, in the same gap, has (+4/+3) at 0.25 eV; (+3/−2) at 1.78 eV.", "These further numbers aren't settled. By HSE06's own states, at +4, +3, +2, +1, 0, −1 and −2, (+4/+3) lies 0.10 eV above the valence-band top, the metastable (−1/−2) lies 1.29 eV above the valence-band top and (+3/−2) lies 1.82 eV above the valence-band top.", "Another form of this crystal is 1 meV per atom lower, so this one may be unstable to a distortion that this supercell can't hold."], "on_the_method": {"known_error": "This sort of defect wasn't checked systematically, but donors' levels deeper than 0.1 eV were 0.3 eV from measured ones on average, and anion vacancies' 0.5 eV."}}, "run_times": {"this_property": ["Our DFT code, r²SCAN single point (9 atoms, 96 k-points): 3 s on 4 vCPUs (AMD EPYC 9R45).", "Our DFT code, HSE06 single point with band energies (9 atoms, 4×4×4 k-mesh, bands at 5 k-points): 32 s on 16 vCPUs (Intel Xeon).", "Our DFT code, r²SCAN single point with band energies (9 atoms, 6×6×6 k-mesh, bands at 4 k-points): 6 s on 4 vCPUs (Intel Xeon).", "Our DFT code, r²SCAN DFPT Γ-point phonons, permittivity and Born charges with their ground state (9 atoms, 96 k-points, further k-points of its own for the field's response): 12 s on 16 vCPUs (AMD EPYC).", "pydefect, finite-size charge corrections, 57 runs: 1 to 4 s each on 4 vCPUs, summing to 2.2 min.", "Its runs, timed or not, include those on the perfect crystal, and the semilocal search for the defect's structures."]}}